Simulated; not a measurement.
{"formula": "C20H8F10O4", "space_group": "P-1", "property": "band gap", "method": {"name": "HSE06, without phonons or spin–orbit coupling, but for the values that name the coupling", "program": "dft", "known_error": ""}, "notes": ["Coordinates of k are in the reciprocal axes of the conventional cell."], "caution": "The crystal's structure or ground state is in some doubt; see the notes after the results.", "values": {"band_gap_eV": 3.25, "gap_type": "indirect", "valence_top_at": "zone-boundary point k = (0.5, −0.5, 0)", "conduction_bottom_at": "Γ", "least_direct_gap_eV": 3.44, "least_direct_gap_at": "Γ", "band_gap_with_spin_orbit_eV": 3.25}, "structure": {"cell": {"a": 4.437, "b": 5.505, "c": 18.163, "alpha": 95.35, "beta": 92.42, "gamma": 100.5}, "sites": [["C", "2i", 0.0655, 0.1107, 0.4842], ["C", "2i", 0.2802, 0.1147, 0.4339], ["C", "2i", 0.2966, 0.5933, 0.1383], ["C", "2i", 0.2554, 0.4744, 0.6831], ["C", "2i", 0.3203, 0.7034, 0.8099], ["C", "2i", 0.4048, 0.3467, 0.4039], ["C", "2i", 0.3644, 0.3987, 0.0917], ["C", "2i", 0.4202, 0.6346, 0.2109], ["C", "2i", 0.3873, 0.5123, 0.7614], ["C", "2i", 0.4398, 0.7494, 0.8826], ["H", "2i", 0.0131, 0.719, 0.4975], ["H", "2i", 0.0095, 0.4691, 0.6809], ["H", "2i", 0.3651, -0.0509, 0.4147], ["H", "2i", 0.3021, 0.3043, 0.6541], ["O", "2i", 0.3282, 0.5457, 0.4194], ["O", "2i", 0.3815, 0.686, 0.645], ["F", "2i", 0.1101, 0.7363, 0.1138], ["F", "2i", 0.1314, 0.8477, 0.7866], ["F", "2i", 0.2417, 0.354, 0.0228], ["F", "2i", 0.3449, 0.8217, 0.2544], ["F", "2i", 0.3658, 0.9314, 0.9275]], "relaxed_in": "r²SCAN+rVV10", "starting_structure": "a measured one from the Crystallography Open Database"}, "ground_state": {"method": "r²SCAN+rVV10", "program": "dft", "energy_above_hull_meV_per_atom": 344, "band_gap_eV": 2.5, "magnetic_order": "none"}, "notes_on_the_results": {"notes": ["Spin–orbit coupling doesn't change the gap in r²SCAN on this structure, and so is taken not to change HSE06's.", "The remaining notes are on the crystal's structure and ground state.", "The crystal's relaxation moved far from the starting structure.", "Its volume ends 11% smaller and its cell's a ends 15% shorter than in the measured structure from which it began. The calculation leaves out thermal and zero-point expansion."]}, "run_times": {"this_property": ["HSE06 single point with band energies (42 atoms, 24 k-points, bands at 5 k-points): 38 s on 32 vCPUs (Intel Xeon).", "r²SCAN single point, 2 runs (42 atoms): 13 s (24 k-points) and 40 s (98 k-points) on 16 vCPUs (Intel Xeon).", "r²SCAN single point with band energies, 2 runs (42 atoms, 24 k-points): 10 s (bands at 29 k-points) and 37 s (bands at 96 k-points) on 16 vCPUs (Intel Xeon).", "r²SCAN+SOC single point with band energies (42 atoms, 24 k-points, with a search for the band edges over many further k-points): 52 s on 16 vCPUs (Intel Xeon).", "Together these used 61 vCPU-minutes.", "Of these, the runs added for a study of the band edges with spin–orbit coupling (methods run: r²SCAN, r²SCAN+SOC) used 41 vCPU-minutes.", "A calculation may also rest on runs that weren't added for it."]}}